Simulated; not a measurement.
{"formula": "KLiMnBr4", "space_group": "P2_1/m", "property": "effective masses", "method": {"name": "r²SCAN+U+rVV10 without spin–orbit coupling or phonons, as the bare bands' conductivity masses, averaged over each edge's carriers at 300 K", "program": "The DFT code and BoltzTraP2 26.3.1", "known_error": "We have no test on magnets, whose masses depend strongly on the functional and the U."}, "notes": ["A carrier's mass is the harmonic mean over directions.", "The distance to the next band is the least at one k-point, among the states within 0.1 eV of the edge.", "The moments are held in their order, which a real crystal may have lost at 300 K. Another order, even of nearly the same energy, can halve or double a heavy mass.", "Values are capped at 50 mₑ. A heavier mass is only rough, and the interpolation's noise can make it far too light.", "These masses can depend strongly on the U, and with the same U two codes differed by a quarter in one of our tests. Real carriers in such a crystal may hop as small polarons, which are left out.", "The remaining notes are on the crystal's structure and ground state.", "In our tests on five chlorides and bromides, the gap in r²SCAN with a U was up to 1.5 eV too narrow.", "r²SCAN+U+rVV10 can choose the wrong magnetic order, or give one to a crystal that really has none."], "caution": "The crystal's structure or ground state is in some doubt; see the notes after the results.", "structure": {"cell": {"a": 6.56, "b": 7.445, "c": 8.567, "beta": 101.91}, "sites": [["K", "2e", 0.2097, 0.25, 0.0674], ["Li", "2e", 0.3029, 0.25, 0.6597], ["Mn", "2e", 0.7978, 0.25, 0.6518], ["Br", "2e", 0.485, 0.25, 0.4292], ["Br", "2e", 0.6196, 0.25, 0.8916], ["Br", "4f", 0.0633, 0.0017, 0.7254]], "relaxed_in": "r²SCAN+U+rVV10 (U = 1.7 eV on Mn)", "starting_structure": "a calculated one from the Alexandria database"}, "values": {"electron_mass_mₑ": 0.62, "electron_masses_by_direction_mₑ": {"along b": 0.57, "at 21° from [10−1]": 0.59, "at 5° from [101]": 0.73}, "electron_density_of_states_mass_mₑ": 0.55, "effective_density_of_conduction_states_at_300_K_per_cm3": 1e+19, "conduction_bottom_at": "Γ", "distance_to_the_next_conduction_band_of_its_spin_eV": 0.14, "hole_mass_mₑ": 1.7, "hole_masses_by_direction_mₑ": {"along b": 0.61, "along a": 9.2, "normal to the ab plane": "over 50"}, "hole_density_of_states_mass_mₑ": 4.4, "effective_density_of_valence_states_at_300_K_per_cm3": 2.3e+20, "valence_top_at": "Γ", "distance_to_the_next_valence_band_of_its_spin_eV": 0.33}, "ground_state": {"method": "r²SCAN+U+rVV10", "program": "dft", "energy_above_hull_meV_per_atom": 74, "magnetic_order": "antiferromagnetic"}, "notes_on_the_results": {"notes": ["Holes, whose edge lies at Γ: 0.61 mₑ along b, 9.17 along a and 1400 normal to the ab plane, with a harmonic mean of 1.70. Their density-of-states mass, with all bands and valleys, is 4.37 mₑ. At the edge's own wavevector, the next band of its spin lies 0.43 eV lower. Among the states within 0.1 eV of the edge, that vertical distance falls to about 0.33 eV.", "The remaining notes are on the crystal's structure and ground state.", "The crystal's relaxation moved far from the starting structure."]}, "run_times": {"this_property": ["r²SCAN+U+rVV10 single point with band energies, 5 runs (14 atoms, 90 k-points, spin-polarised): from 49 s (bands at 48 k-points) to 2.0 min (bands at 320 k-points) on 16 vCPUs, summing to 7.4 min.", "BoltzTraP2, band interpolation and Boltzmann transport (14 atoms, 16 bands, 558 irreducible k-points): 6 s on 4 vCPUs (AMD EPYC).", "Together these used 2.0 vCPU-hours."]}}